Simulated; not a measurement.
{"property": "formation energy and charge levels of a defect in a 2D semiconductor or insulator", "host": "monolayer MoSe₂ (2H)", "formula": "MoSe2", "defect": "an interstitial of Hf inside the layer", "symbol": "Hf_i", "series": ["Interstitials in monolayer MoSe₂, with what is put in changing", "Monolayers with Hf as an interstitial, with the host changing"], "method": "Plane-wave PAW DFT in our DFT code, on a free-standing monolayer that repeats only in its plane, with no symmetry and no vibrations. r²SCAN+rVV10 made 91 rough relaxations in a cell of 48 sites at one k-point, from different sites, remade bonds, random moves and net spins, and from the lowest neutral shapes among 120 relaxations in a learned potential. The search had no starts from the learned potential PET-MAD. In 3,051 other cases its starts gave a neutral form over 0.1 eV (4% of a typical gap) below the other first starts' in 1.0%, and such a form of another defect in 2.4%. That test covered only neutral states. r²SCAN+rVV10 relaxed the lowest few at each charge in the main cell of 108 sites at Γ, and HSE06, which has no dispersion here, relaxed the lowest few of those, and each charge's shape at the next. r²SCAN+rVV10 also tried HSE06's lowest. rev-vdW-DF2 relaxed only r²SCAN+rVV10's lowest, or failing that HSE06's. Each of these three functionals has its own lattice, which is held. Forces were brought under 0.025 eV/Å. The charges from −2 to +2 were tried. The screened hybrid is a single point on HSE06's structure. It is r²SCAN with a share of exact exchange that follows the sheet's calculated screening, from 6% at short range to 100% at long range. Spin–orbit coupling is only in the values that name it, which are single points with any moment along the normal. Each listed charge's lowest state in the main cell was tested by our DFT code's search for lower electronic states. A charged cell is corrected to a lone defect by our own form of the dielectric-slab correction (after Komsa and others, Phys. Rev. X 4, 031044), with r²SCAN+rVV10's static polarisabilities and the far atoms' potentials.", "lab_check_and_known_error": "This kind missed its lab check for levels, sites and ionisation energies, and passed it for the type of doping. The levels were measured by tunnelling in Mo and W dichalcogenides on substrates, while these sheets are free, and are themselves uncertain by 0.1 to 0.35 eV. With spin–orbit shifts added, HSE06's one-electron levels missed 21 measured depths by 0.30 eV on average (14% of the gap, against a mark of 10%), mostly by being shallower, and ordered 87% of clearly different pairs rightly. Its charge transition levels missed 12 by 0.29 eV (15%), the screened hybrid's by 0.27 (14%), and both ordered only 55% rightly. HSE06 had the measured type of doping in 24 of 26 cases, and the site, shape or spin in 10 of 14, some of them measured on thicker crystals, and two hosts' ionisation energies missed by 3% on average. Before doubtful measurements were set aside those were 25 of 29, 10 of 15 and, for three hosts, 6%. No formation energy was checked against a measurement. In r²SCAN+rVV10, and mostly in Mo and W dichalcogenides, a cell about twice as large moved formation energies and levels by 0.02 eV on average (under 1% of the mean energy or gap), though a shallow carrier's can move by 0.2. In that functional VASP repeated 49 formation energies to 0.02 eV on average (0.7% of their mean size), and 99 levels to under 0.01 eV (0.3% of the gap). In 59 cases from across this kind, a search with three times the starts found an HSE06 state that was over 0.1 eV lower (4% of a typical gap) at 10 of 195 charges, by up to 0.85 eV, though at none in a Mo or W dichalcogenide.", "definitions": "A defect counts as named while its guests stay near their sites and no other atom leaves its own by most of a bond. Other defects of the same atoms, such as swaps, weren't searched in full. Charge transition levels are thermodynamic, between the lowest shapes and spins found at each charge, and include the weakly screened energy of charging a sheet in vacuum. Of the band gaps, only the screened hybrid's and G₀W₀'s have that energy too, so a level just beyond another method's edge (a negative depth) can be inside a free sheet's gap. The screened hybrid's depths can be a few tenths of an eV too large, as its gap is mostly wider than G₀W₀'s and lacks spin–orbit coupling. A substrate or a dielectric would narrow the gap, and make donors and acceptors shallower. A carrier spreads over the cell if its mean weight on the outer half of the atoms is over 60% of that on all. A charge that is only such a carrier isn't counted, and a method that doesn't hold a charge has no value for its levels. A defect that is positive at mid-gap acts as a donor, and one that is negative as an acceptor, while a neutral one may still be a deep trap. There two charges are given where a level lies within 0.1 eV, and a neutral defect's spread carrier counts as given up. The screening length is 2π times the in-plane polarisability. One-electron levels are Kohn–Sham eigenvalues above that method's valence band, aligned by the far atoms with no charge correction. They're among the ten bands on either side of the last filled one, less those that spread over the cell. Without spin or spin–orbit coupling each holds two electrons. HSE06's solid reservoirs have r²SCAN+rVV10's cells, which are scaled to its own minimum unless they hold layers, chains or molecules. In a limit that is rich in one of the host's elements, the monolayer sets the other's, and no further compound is considered. A method in which the monolayer is unstable against its elements has no such limits. Heights count from the bent sheet, and nearest atoms are in Å from the defect's middle, with z along the normal. Moments are Hirshfeld's. A small v is a vacancy.", "notes": ["In HSE06 and r²SCAN+rVV10 neutral Hf_i is metastable, since the same atoms are lower as another defect, which is described at the end. No barrier between them was calculated, and no other neutral value is of that form.", "In HSE06 the level to the charge +2 lies well inside the valence band, and isn't listed.", "In r²SCAN+rVV10 the level to the charge -2 lies well inside the conduction band, and isn't listed."], "host_values": {"lattice_constants_Å": {"HSE06": [3.281], "r²SCAN+rVV10": [3.304], "rev-vdW-DF2": [3.304]}, "bonds_in_HSE06_Å": {"Mo–Se": [2.51]}, "band_gap_eV": {"HSE06": 1.98, "screened hybrid": 2.44, "r²SCAN+rVV10": 1.57, "rev-vdW-DF2": 1.49, "r²SCAN+rVV10 with spin–orbit coupling": 1.46, "G₀W₀ from r²SCAN, on HSE06's structure": 2.18}, "valence_band_from_the_vacuum_eV": {"HSE06": -5.72, "screened hybrid": -5.99, "r²SCAN+rVV10": -5.58, "rev-vdW-DF2": -5.53, "r²SCAN+rVV10 with spin–orbit coupling": -5.48}, "static_screening_length_in_r²SCAN+rVV10_Å": 49.5, "carriers_trapped_by_the_perfect_sheet": {"about": "In the same cells and methods, the sheet with no defect was searched for a pair of holes or of electrons that traps itself, from joined atoms and broken bonds, and in HSE06 for a single carrier, from a few distortions. A positive depth means that they are lower trapped than in the band, and a negative one that the state is metastable. No barrier to trapping was calculated, and none of this was checked against a measurement.", "states": [{"carriers": "an electron", "structure_in_HSE06": "No bond is made or broken. The largest moment is 0.53 μB, on Mo.", "transition": "(0/-1)", "below_the_conduction_band_eV": {"HSE06": -0.29, "screened hybrid": -0.07}}]}, "formation_energy_eV_per_formula_unit": {"HSE06": -2.31, "r²SCAN+rVV10": -2.05, "rev-vdW-DF2": -1.85}}, "formation_energy_when_neutral_eV": {"caution": "Some of these results are doubtful; see the notes after them.", "from hcp Hf": {"HSE06": 2.97, "r²SCAN+rVV10": 2.99, "rev-vdW-DF2": 3.15}, "notes_on_the_results": {"caution": ["At the charge 0 the same atoms were 1.0 eV lower as another defect, in HSE06, which isn't counted."]}}, "energy_released_as_the_free_neutral_atom_joins_the_sheet_eV": {"HSE06": 3.14, "r²SCAN+rVV10": 3.69, "rev-vdW-DF2": 3.33}, "charge_with_the_Fermi_level_at_mid_gap": {"HSE06": "0", "screened hybrid": "0", "r²SCAN+rVV10": "0", "rev-vdW-DF2": "0"}, "charges_stable_within_the_gap": {"HSE06": [1, 0, -1], "screened hybrid": [1, 0, -1]}, "charge_transition_levels": [{"transition": "(+1/0)", "caution": "Some of these results are doubtful; see the notes after them.", "from_the_vacuum_eV": {"HSE06": -5.51, "screened hybrid": -5.45, "r²SCAN+rVV10": -5.46, "rev-vdW-DF2": -5.49, "r²SCAN+rVV10 with spin–orbit coupling": -5.46}, "above_the_valence_band_eV": {"HSE06": 0.22, "screened hybrid": 0.54, "r²SCAN+rVV10": 0.12, "rev-vdW-DF2": 0.04, "r²SCAN+rVV10 with spin–orbit coupling": 0.02}, "below_the_conduction_band_eV": {"HSE06": 1.76, "screened hybrid": 1.9, "r²SCAN+rVV10": 1.45, "rev-vdW-DF2": 1.45, "r²SCAN+rVV10 with spin–orbit coupling": 1.44}, "notes_on_the_results": {"caution": ["At the charge 0 the same atoms were 1.0 eV lower as another defect, in HSE06, which isn't counted."]}}, {"transition": "(0/-1)", "caution": "Some of these results are doubtful; see the notes after them.", "from_the_vacuum_eV": {"HSE06": -4.0, "screened hybrid": -3.96, "r²SCAN+rVV10": -4.0, "rev-vdW-DF2": -4.01, "r²SCAN+rVV10 with spin–orbit coupling": -4.0}, "above_the_valence_band_eV": {"HSE06": 1.72, "screened hybrid": 2.02, "r²SCAN+rVV10": 1.58, "rev-vdW-DF2": 1.52, "r²SCAN+rVV10 with spin–orbit coupling": 1.48}, "below_the_conduction_band_eV": {"HSE06": 0.25, "screened hybrid": 0.42, "r²SCAN+rVV10": -0.01, "rev-vdW-DF2": -0.03, "r²SCAN+rVV10 with spin–orbit coupling": -0.02}, "notes_on_the_results": {"caution": ["At the charge 0 the same atoms were 1.0 eV lower as another defect, in HSE06, which isn't counted. At the charge -1 the same atoms were 2.1 eV lower as another defect, in r²SCAN+rVV10's rough search, which isn't counted."]}}], "agreement_of_the_methods": "HSE06, r²SCAN+rVV10 and rev-vdW-DF2 agree on the sign of the formation energy from the elements, and span 0.18 eV, or 6% of the largest. HSE06, screened hybrid, r²SCAN+rVV10 and rev-vdW-DF2 agree on its charge at mid-gap. From the vacuum, the 4 functionals' (+1/0) levels span 0.06 eV, or 3% of HSE06's gap. From the vacuum, the 4 functionals' (0/-1) levels span 0.05 eV, or 3% of HSE06's gap.", "states": [{"charge": 1, "method": "HSE06", "net_spin_μB": 1, "structure": "One Mo lies in the sheet's middle plane, in a hollow, with 2 Mo at 2.42 Å, 1 Hf at 2.50 Å and 6 Se at 2.54 (×4) and 2.55 (×2) Å. One Hf lies 0.65 Å sideways from a site of Mo, with 6 Se at 2.47 (×2) and 2.93 (×4) Å and 5 Mo at 2.50, 2.88 (×2) and 3.41 (×2) Å.", "largest_moments_μB": ["Mo 0.51", "Hf 0.21"], "Bader_charges_e": ["Mo +0.78", "Hf +1.69"], "one_electron_levels_in_the_gap_eV": {"HSE06": ["1.57: up, empty, 68% on Mo, 29% on Se", "1.68: up, empty, 69% on Mo, 30% on Se", "1.90: up, empty, 69% on Mo, 29% on Se", "0.91: down, empty, 57% on Mo, 26% on Se, 17% on Hf", "1.64: down, empty, 68% on Mo, 29% on Se", "1.71: down, empty, 69% on Mo, 30% on Se", "1.92: down, empty, 68% on Mo, 30% on Se"], "r²SCAN+rVV10 with spin–orbit coupling": ["0.42: empty", "1.10 (×3): empty", "1.17: empty", "1.41 (×4): empty"]}, "charge_correction_eV": 0.73, "nearest_atoms": ["Mo -1.08 0.62 0.00", "Hf 1.08 -0.62 0.00", "Mo -3.20 -0.55 0.00", "Mo -1.12 3.04 0.00", "Se 2.47 -1.43 1.88", "Se 2.47 -1.43 -1.88", "Se -1.24 -1.30 1.64", "Se -1.24 -1.30 -1.64", "Se 0.50 1.73 1.64", "Se 0.50 1.73 -1.64", "Se -2.78 1.61 -1.62", "Se -2.79 1.61 1.62", "Mo 3.95 -0.33 0.00", "Mo 2.26 -3.26 0.00", "Mo 2.24 2.58 0.00", "Mo -1.12 -3.23 0.00"]}, {"charge": 0, "method": "HSE06", "net_spin_μB": 0, "structure": "One Mo lies in the sheet's middle plane, in a hollow, with 2 Mo at 2.40 Å, 1 Hf at 2.50 Å and 6 Se at 2.52 (×2) and 2.55 (×4) Å. One Hf lies 0.58 Å sideways from a site of Mo, with 6 Se at 2.50 (×2) and 2.86 (×4) Å and 5 Mo at 2.50, 2.94 (×2) and 3.40 (×2) Å. Of the host's atoms, these have drawn together: Mo–Mo from 3.28 to 2.93 Å (×2).", "Bader_charges_e": ["Mo +0.71", "Hf +1.71"], "one_electron_levels_in_the_gap_eV": {"HSE06": ["0.20: filled, 58% on Mo, 29% on Se, 14% on Hf", "1.74: empty, 69% on Mo, 28% on Se", "1.90: empty, 69% on Mo, 30% on Se"], "r²SCAN+rVV10 with spin–orbit coupling": ["0.26 (×2): filled", "1.27 (×4): empty"]}, "nearest_atoms": ["Mo -1.08 0.62 0.00", "Hf 1.08 -0.62 -0.01", "Mo -1.07 3.03 0.00", "Mo -3.15 -0.59 0.00", "Se 2.52 -1.46 1.85", "Se 2.53 -1.46 -1.87", "Se -2.74 1.58 -1.65", "Se -2.74 1.58 1.64", "Se 0.57 1.68 1.62", "Se -1.16 -1.34 1.62", "Se 0.57 1.68 -1.63", "Se -1.17 -1.34 -1.63", "Mo 2.32 -3.29 -0.01", "Mo 4.01 -0.37 -0.01", "Mo 2.31 2.55 0.00", "Mo -1.05 -3.28 0.00", "Mo -4.40 2.54 0.00"]}, {"charge": -1, "method": "HSE06", "net_spin_μB": 1, "structure": "One Mo lies in the sheet's middle plane, in a hollow, with 2 Mo at 2.42 Å, 1 Hf at 2.49 Å and 6 Se at 2.50 (×2) and 2.55 (×4) Å. One Hf lies 0.56 Å sideways from a site of Mo, with 5 Mo at 2.49, 2.95 (×2) and 3.41 (×2) Å and 6 Se at 2.50 (×2) and 2.86 (×4) Å. Of the host's atoms, these have drawn together: Mo–Mo from 3.28 to 2.92 Å (×2).", "largest_moments_μB": ["Mo 0.69", "Mo 0.05"], "Bader_charges_e": ["Mo +0.70", "Hf +1.70"], "one_electron_levels_in_the_gap_eV": {"HSE06": ["0.23: up, filled, 56% on Mo, 29% on Se, 14% on Hf", "1.07: up, filled, 74% on Mo, 24% on Se", "1.97 (×2): up, empty, 67% on Mo, 31% on Se", "0.31: down, filled, 58% on Mo, 28% on Se, 14% on Hf", "1.95: down, empty, 62% on Mo, 34% on Se"], "r²SCAN+rVV10 with spin–orbit coupling": ["0.31: filled", "0.37: filled", "1.09: filled", "1.34: empty", "1.38: empty"]}, "charge_correction_eV": 0.7, "nearest_atoms": ["Mo -1.08 0.62 0.00", "Hf 1.08 -0.62 -0.01", "Mo -1.05 3.04 0.00", "Mo -3.16 -0.61 0.00", "Se 2.53 -1.46 -1.86", "Se 2.53 -1.46 1.85", "Se -2.71 1.56 -1.64", "Se -2.71 1.56 1.64", "Se 0.58 1.68 1.62", "Se 0.58 1.68 -1.62", "Se -1.16 -1.34 1.62", "Se -1.16 -1.34 -1.62", "Mo 4.02 -0.38 0.00", "Mo 2.34 -3.29 0.00", "Mo -1.05 -3.29 0.00", "Mo 2.33 2.55 0.00", "Mo -4.39 2.52 0.00"], "next_states_found": [{"higher_by_eV": {"HSE06": 0.87}, "net_spin_μB": 1, "structure": "One Mo lies 1.69 Å along the normal and 1.14 Å sideways from a site of Mo, with 4 Se at 2.38 (×2), 2.55 and 2.76 Å, 1 Hf at 2.52 Å and 2 Mo at 2.91 Å. From it, that site's other neighbours are 3 Se at 3.98 (×2) and 4.89 Å. One Hf lies 0.54 Å along the normal from a site of Mo, with 4 Se at 2.52 (×2), 2.55 and 2.65 Å and 7 Mo at 2.52, 3.33 (×2), 3.43 (×2) and 3.52 (×2) Å. The sheet bends by 0.2 Å across the cell."}]}], "lowest_neutral_shapes_of_the_search": [{"method": "r²SCAN+rVV10, roughly, in the small cell", "above_the_lowest_eV": 0.0, "net_spin_μB": 0, "structure": "One Mo lies in the sheet's middle plane, in a hollow, with 2 Mo at 2.41 Å, 1 Hf at 2.48 Å and 6 Se at 2.54 (×4) and 2.56 (×2) Å. One Hf lies 0.57 Å sideways from a site of Mo, with 5 Mo at 2.48, 2.90, 2.92, 3.38 and 3.43 Å and 6 Se at 2.49 (×2), 2.84 (×2) and 2.88 (×2) Å. Of the host's atoms, these have drawn together: Mo–Mo from 3.30 to 2.89 Å, Mo–Mo from 3.30 to 2.90 Å, Mo–Mo from 3.30 to 2.91 Å and Mo–Mo from 3.30 to 2.92 Å."}, {"method": "r²SCAN+rVV10, roughly, in the small cell", "above_the_lowest_eV": 0.99, "net_spin_μB": 0, "structure": "One Mo lies 1.58 Å along the normal and 0.93 Å sideways from a site of Mo, with 4 Se at 2.35, 2.37, 2.59 and 2.72 Å, 1 Hf at 2.51 Å and 2 Mo at 2.95 and 3.02 Å. From it, that site's other neighbours are 3 Se at 3.92, 4.00 and 4.75 Å. One Hf lies 0.73 Å along the normal from a site of Mo, with 4 Se at 2.50 (×2), 2.53 and 2.79 Å and 7 Mo at 2.51, 3.35, 3.38, 3.45 (×2), 3.46 and 3.49 Å."}, {"method": "r²SCAN+rVV10, roughly, in the small cell", "above_the_lowest_eV": 1.13, "net_spin_μB": 2, "structure": "One Mo lies 1.23 Å along the normal from a site of Mo, with 3 Se at 2.36 Å, 1 Hf at 2.52 Å and 6 Mo at 3.54 (×2) and 3.56 (×4) Å. From it, that site's other neighbours are 3 Se at 4.00 Å. One Hf lies 1.29 Å along the normal from a site of Mo, with 3 Se at 2.48 Å and 7 Mo at 2.52, 3.56 (×2) and 3.58 (×4) Å."}, {"method": "r²SCAN+rVV10, roughly, in the small cell", "above_the_lowest_eV": 1.23, "net_spin_μB": 2, "structure": "One Mo lies 1.11 Å along the normal and 1.10 Å sideways from a site of Mo, with 5 Se at 2.40 (×2), 2.57, 2.63 and 2.71 Å, 1 Hf at 2.59 Å and 3 Mo at 2.72, 3.01 and 3.45 Å. From it, that site's other neighbours are 2 Se at 4.09 and 4.67 Å. One Hf lies 0.82 Å along the normal and 0.71 Å sideways from a site of Mo, with 6 Se at 2.46 (×2), 2.60, 2.72, 3.09 and 3.43 Å and 5 Mo at 2.59, 2.88, 2.97, 3.44 and 3.57 Å. The sheet bends by 0.2 Å across the cell."}], "the_same_neutral_atoms_as_another_defect": {"lower_by_eV": {"HSE06": 0.96, "r²SCAN+rVV10": 0.9}, "method": "HSE06", "net_spin_μB": 2, "structure": "One Se lies 2.78 Å beyond the sheet's outer plane of atoms, in line with a site of Se along the normal, with 1 Hf at 2.36 Å. One Hf lies 0.54 Å outwards and 0.50 Å sideways from a site of Se, with 5 Se at 2.36, 2.81 (×2) and 3.25 (×2) Å and 4 Mo at 2.87 (×2), 3.21 and 3.93 Å."}, "run_times": ["r²SCAN+rVV10 single point in our DFT code (48 atoms): 16 s on 4 vCPUs (AMD EPYC).", "r²SCAN+rVV10 rough relaxations of the search, up to eight in turn, in our DFT code, 17 runs (49 atoms): 115 to 1,889 s each on 4 vCPUs (AMD EPYC 9755).", "relaxations with a learned potential, and not DFT (49 atoms): 4 s on one shared H100.", "r²SCAN+rVV10 single point in our DFT code, 6 runs (108 to 109 atoms): 37 to 163 s each on 16 vCPUs (AMD EPYC, AMD EPYC 9755, Intel Xeon 6975P-C).", "r²SCAN+rVV10 relaxation in our DFT code, 14 runs (109 atoms): 101 to 614 s each on 16 vCPUs (AMD EPYC 9755, Intel Xeon 6975P-C).", "HSE06 single point in our DFT code (108 atoms): 18 s on one H200.", "HSE06 relaxation in our DFT code, 8 runs (109 atoms): 18 to 33 s each on one H100.", "r²SCAN+rVV10 search for a lower electronic state in our DFT code, 5 runs (109 atoms): 395 to 1,551 s each on 16 vCPUs (AMD EPYC 9755, Intel Xeon 6975P-C).", "HSE06 search for a lower electronic state in our DFT code, 5 runs (109 atoms): 45 to 182 s each on one H100.", "screened hybrid single point in our DFT code (108 atoms): 23 s on one H200.", "screened hybrid single point with a search for a lower electronic state in our DFT code, 4 runs (109 atoms): 52 to 150 s each on one H100.", "rev-vdW-DF2 single point in our DFT code (108 atoms): 30 s on 16 vCPUs (AMD EPYC).", "rev-vdW-DF2 relaxation with a search for a lower electronic state in our DFT code, 4 runs (109 atoms): 123 to 505 s each on 16 vCPUs (AMD EPYC 9755, Intel Xeon Platinum 8259CL).", "r²SCAN+rVV10 spin–orbit single point in our DFT code (108 atoms): 14 s on one H200.", "r²SCAN+rVV10 spin–orbit single point with a search for a lower electronic state in our DFT code, 4 runs (109 atoms): 20 to 48 s each on one H100."]}